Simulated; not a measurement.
{"formula": "La4PtAsTe2", "space_group": "P2/m", "property": "relaxed structure and formation energy", "method": {"name": "r²SCAN+rVV10", "program": "dft", "known_error": "On compounds with a large volume per atom in our tests, it missed measured formation enthalpies by 0.06 eV per atom and volumes by 1.7% on average. Its competing phases and elements may have used any of our builds. Put on one zero, their energies agreed within 0.13 meV per atom in nine of ten, but about one magnetic run in fifty ended in another state."}, "notes": ["A learned potential took the relaxation's first steps, and DFT finished it. No distortion of lower symmetry was looked for, except any that an order of spins or orbitals brings, so the crystal may be unstable against one.", "The values with spin–orbit coupling rest on a further run, with no atom moved. All the others leave it out.", "The hull is built from a list of measured and predicted phases of these elements, in the same method. Most of those were relaxed by a learned potential and then loosely by DFT, which in a few left the potential's cell as it was.", "In our tests the cohesive energies of 22 transition metals missed by 0.4 eV per atom on average, and a compound carries its elements' errors in proportion.", "The states at the Fermi level are averaged over about 0.1 eV.", "A label such as La1 counts that element's sites, in the structure's order.", "The formation energy is relative to double hcp La, fcc Pt, grey As and trigonal Te.", "Our list of phases has no other structure of this formula, so none was compared."], "structure": {"cell": {"a": 7.757, "b": 4.333, "c": 7.89, "beta": 109.3}, "sites": [["La", "2m", 0.2616, 0, 0.7719], ["La", "2n", 0.2277, 0.5, 0.2134], ["Pt", "1a", 0, 0, 0], ["As", "1e", 0.5, 0.5, 0], ["Te", "1f", 0, 0.5, 0.5], ["Te", "1g", 0.5, 0, 0.5]], "relaxed_in": "r²SCAN+rVV10", "before_relaxation": {"source": "a calculated one from the Alexandria database", "space_group": "P2/m", "cell": {"a": 7.752, "b": 4.363, "c": 7.888, "beta": 108.92}, "sites": [["La", "2m", 0.2599, 0, 0.7732], ["La", "2n", 0.2323, 0.5, 0.2168], ["Pt", "1a", 0, 0, 0], ["As", "1e", 0.5, 0.5, 0], ["Te", "1f", 0, 0.5, 0.5], ["Te", "1g", 0.5, 0, 0.5]]}}, "values": {"formation_energy_eV_per_atom": -1.67, "energy_above_hull_meV_per_atom": 54, "cohesive_energy_eV_per_atom": 5.56, "band_gap_eV": 0.0, "states_at_fermi_level_per_eV_per_atom": 0.75, "unenhanced_sommerfeld_coefficient_mJ_per_K2_per_mol_of_atoms": 1.76, "density_g_per_cm3": 7.17, "volume_Å3_per_atom": 31.29, "magnetic_order": "none", "formation_energy_with_spin_orbit_eV_per_atom": -1.664, "band_gap_with_spin_orbit_eV": 0.0, "states_at_fermi_level_with_spin_orbit_per_eV_per_atom": 0.65, "dimensions_of_bonding": 3, "is_polar": false, "nearest_neighbours_Å": {"La–Pt": 2.95, "La–As": 3.03, "La–Te": 3.25}, "neighbours": {"La1": "2 As at 3.03 Å, 1 Pt at 3.13 Å and 3 Te (2 at 3.25 and 1 at 3.26 Å)", "La2": "2 Pt at 2.95 Å, 1 As at 3.11 Å and 3 Te (1 at 3.30 and 2 at 3.33 Å)", "Pt": "6 La (4 at 2.95 and 2 at 3.13 Å) [octahedron, angles 85 to 95°]", "As": "6 La (4 at 3.03 and 2 at 3.11 Å)", "Te1": "6 La (4 at 3.25 and 2 at 3.30 Å)", "Te2": "6 La (2 at 3.26 and 4 at 3.33 Å)"}, "shortest_distances_of_other_pairs_Å": {"La–La": 3.99}, "lowest_mixture_of_other_formulas": [{"formula": "La3AsTe2", "space_group": "C2/m", "share_of_atoms": 0.75, "formation_energy_eV_per_atom": -1.887, "structure_is_from": "Alexandria"}, {"formula": "LaPt", "space_group": "Cmcm", "share_of_atoms": 0.25, "formation_energy_eV_per_atom": -1.237, "structure_is_from": "the Materials Project"}], "energy_above_that_mixture_meV_per_atom": 54}, "notes_on_the_results": {"notes": ["Through its 2 As and 3 Te, La1 shares edges with 8 La, and corners with 9 La (La–As/Te–La 85 to 180°). Through its 1 As and 3 Te, La2 shares edges with 5 La, and corners with 10 La (La–As/Te–La 81 to 180°). That count leaves out Pt.", "No lower state came from starting with parallel or opposed spins. The first, coarse run had moments, which died in the relaxation."]}, "run_times": {"relaxation_and_ground_state": ["The learned potential PET-MAD, first guess at the structure, which DFT may not use (8 atoms): 20 s on 4 vCPUs (AMD EPYC).", "r²SCAN+rVV10 single point, 5 runs (8 atoms): from 13 s (36 k-points, spin-polarised) to 16 s (140 k-points, light settings) on 4 vCPUs (AMD EPYC), summing to 72 s.", "r²SCAN+rVV10 single point, 9 runs: from 8 s to 25 s (both of those: 8 atoms, 120 k-points, spin-polarised, light settings) on 16 vCPUs (AMD EPYC), summing to 2.5 min.", "r²SCAN+rVV10 relaxation, 2 runs (8 atoms, 144 k-points, spin-polarised, 7 steps): 58 to 65 s each on 16 vCPUs (AMD EPYC).", "r²SCAN+rVV10 single point with band energies (8 atoms, 180 k-points, bands at 265 k-points): 19 s on 16 vCPUs (AMD EPYC).", "r²SCAN+rVV10 single point with density of states (8 atoms, 80 k-points, 640-point k-mesh for the density of states): 13 s on 16 vCPUs (AMD EPYC).", "r²SCAN+rVV10+SOC single point with density of states (8 atoms, 80 k-points, 640-point k-mesh for the density of states): 57 s on 16 vCPUs (AMD EPYC).", "Together these used 1.7 vCPU-hours."]}}